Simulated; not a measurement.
{"formula": "C4H2Cl2N4O2", "space_group": "C2/c", "property": "point defect", "of": {"defect": "H vacancy", "site": ["H", "8f", 0.0979, 0.0745, 0.0115]}, "method": {"name": "HSE06 supercell at one k-point, with the atoms held where r²SCAN+rVV10 left them after a search in PBEsol, and corrected for its size", "program": "VASP 6.6.1, with our DFT code for the band gap and the permittivities, and pydefect 0.10.1 for the correction"}, "notes": ["Only the nearest neighbours are listed, so longer bonds may be left out.", "The remaining notes are on the crystal's structure and ground state.", "In a crystal of molecules, the gap in r²SCAN+rVV10 was typically 35 to 45% narrower than by G₀W₀ in our tests."], "caution": "Some of these results are doubtful; see the notes after them.", "structure": {"cell": {"a": 17.511, "b": 6.495, "c": 13.884, "beta": 115.71}, "sites": [["C", "8f", 0.1128, 0.4314, 0.1173], ["C", "8f", 0.1426, 0.3839, 0.6735], ["C", "8f", 0.1639, 0.3381, 0.0718], ["C", "8f", 0.2523, 0.3869, 0.6317], ["H", "8f", 0.0979, 0.0745, 0.0115], ["H", "8f", 0.1874, 0.1211, 0.9858], ["O", "8f", 0.0212, 0.4501, 0.3926], ["O", "8f", 0.022, 0.1569, 0.0758], ["N", "8f", 0.0335, 0.3415, 0.1002], ["N", "8f", 0.148, 0.1618, 0.0195], ["N", "8f", 0.2132, 0.2932, 0.6827], ["N", "8f", 0.2334, 0.4405, 0.0784], ["Cl", "8f", 0.0934, 0.2628, 0.7404], ["Cl", "8f", 0.1593, 0.238, 0.3646]], "relaxed_in": "r²SCAN+rVV10", "starting_structure": "a measured one from the Crystallography Open Database"}, "values": {"host_band_gap_eV": 3.5, "stable_charges": [1, 0, -1], "transition_levels": [{"charges": "+1/0", "above_valence_band_eV": 2.07, "below_conduction_band_eV": 1.43}, {"charges": "0/-1", "above_valence_band_eV": 2.11, "below_conduction_band_eV": 1.39}]}, "ground_state": {"method": "r²SCAN+rVV10", "program": "our DFT code", "energy_above_hull_meV_per_atom": 369, "magnetic_order": "none"}, "notes_on_the_results": {"notes": ["Charges from +1 to −3 were calculated, in a supercell of 112 atoms whose images lie 9.3 Å apart. There, at one mean-value k-point, away from Γ, VASP relaxed ten defect structures with PBEsol, and then, with r²SCAN+rVV10, the best at each charge that the defect held. A relaxation stops, often at its first step in the second functional, once it is predicted to gain under 4 meV more in the first or 8 meV in the second, and that gain is counted. One that runs out of steps may have up to 50 meV left. The size correction (after Kumagai and Oba) uses a static permittivity of 2.9 to 4.5 by axis. Of two sites it is on the one that is lowest at a charge of −1, by 0.00 eV in PBEsol. Its other charges were started only there, and on another site its levels may differ.", "VASP then ran HSE06 on three of the defect's structures and on the perfect cell, with the atoms held. Those are the states that were stable in r²SCAN or might become so, and the hybrid hasn't tested any other charge. The valence-band top is the perfect cell's highest level, moved by r²SCAN's step from its k-point to the true top, and the gap of 3.5 eV is HSE06's by our DFT code.", "As the Fermi level rises through the gap, the defect's charge goes from +1 to 0, then −1. (+1/0) lies 2.07 eV above the valence-band top and 1.43 eV below the conduction-band bottom. (0/−1) lies 2.11 eV above the valence-band top and 1.39 eV below the conduction-band bottom.", "Counting from the valence-band top, the study from r²SCAN+rVV10's energies, in the same gap, has (+1/0) at 1.94 eV; (0/−1) at 2.07 eV.", "At a charge of −1, its nearest N (at first 1.01 Å away) moves about 0.15 Å inwards. At a charge of 0, with one unpaired electron and 43% of the atoms' spin on one N, its nearest N (at first 1.01 Å away) moves about 0.05 Å inwards. At a charge of +1, one O atom nearby moves 1.7 Å, into the empty site, and then has 2 N at 1.37 to 1.47 Å, while one other O atom moves 1.4 Å towards the site, and 4 atoms have between them formed 1 H–N bond of 1.04 Å and 1 N–O bond of 1.37 Å.", "At a charge of +1, HSE06 leaves a force of 0.9 eV/Å, net of any in the perfect cell, on an atom, so that state might gain up to some tenths of an eV by relaxing.", "The charge 0 is stable by only 0.02 eV, which is within this method's error, so it may not be stable at all. HSE06 often makes so wide a gap too narrow, by a few tenths of an eV or, in the widest, by over 2 eV, so levels may lie further from one edge or both than is given, and one just inside the true gap may be missed.", "The remaining notes are on the crystal's structure and ground state.", "Its volume ends 7% smaller than in the measured structure from which it began. The calculation leaves out thermal and zero-point expansion."], "on_the_method": {"known_error": "This sort of defect wasn't checked systematically, but donors' levels deeper than 0.1 eV were 0.3 eV from measured ones on average, and anion vacancies' 0.5 eV."}}, "run_times": {"this_property": ["Our DFT code, r²SCAN single point, 2 runs (56 atoms): 17 s (24 k-points) and 31 s (72 k-points) on 16 vCPUs (Intel Xeon).", "Our DFT code, r²SCAN single point with band energies, 4 runs (56 atoms): from 8 s (24 k-points, bands at 10 k-points) to 28 s (24 k-points, bands at 52 k-points) on 16 vCPUs, summing to 70 s.", "Our DFT code, HSE06 single point with band energies (56 atoms, 16 k-points, bands at 2 k-points): 7.0 min on 32 vCPUs (AMD EPYC).", "Our DFT code, r²SCAN DFPT Γ-point phonons, permittivity and Born charges with their ground state (56 atoms, 24 k-points, further k-points of its own for the field's response): 4.6 min on 16 vCPUs (Intel Xeon).", "pydefect, finite-size charge corrections, 12 runs: 1 to 4 s each on 4 vCPUs, summing to 30 s.", "Its runs, timed or not, include those on the perfect crystal, and the semilocal search for the defect's structures."]}}